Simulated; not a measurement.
{"formula": "ZnNi5Se8", "space_group": "F-43m", "property": "magnetocrystalline anisotropy and orbital moments", "method": {"name": "r²SCAN with spin–orbit coupling, by second variation with a local stand-in for r²SCAN's exchange–correlation kernel in the spins' response", "program": "dft", "known_error": "We haven't tested its orbital moments against measurements."}, "notes": ["Orbital moments are means over a site's atoms, within atomic spheres, in second variation, and positive where parallel to the atom's spin.", "The finest k-mesh has 216 points, with 146 empty bands and a smearing of 0.1 eV.", "The remaining notes are on the crystal's structure and ground state.", "Without a U, r²SCAN can turn an insulating sulfide or selenide with moments into a metal, as r²SCAN did GaV₄S₈ in our tests, though most such metals had no gap in HSE06 either.", "r²SCAN can give a metal moments that are too large, or that the real one lacks, and can choose the wrong order."], "structure": {"cell": {"a": 10.124}, "sites": [["Zn", "4a", 0, 0, 0], ["Ni", "4c", 0.25, 0.25, 0.25], ["Ni", "16e", 0.624, 0.624, 0.624], ["Se", "16e", 0.3838, 0.3838, 0.3838], ["Se", "16e", 0.863, 0.863, 0.863]], "relaxed_in": "r²SCAN", "starting_structure": "a calculated one from the Alexandria database"}, "values": {"anisotropy_constant_MJ_per_m3": null, "spin_magnetisation_T": 0.1, "orbital_moments_μB": {"spins along a": {"Ni1": 0.071, "Ni2": 0.041, "Se1": 0.004, "Se2": -0.005}}}, "ground_state": {"method": "r²SCAN", "program": "dft", "energy_above_hull_meV_per_atom": 46, "magnetic_order": "ferrimagnetic"}, "notes_on_the_results": {"notes": ["In the calculated order, spins are parallel out to 3.61 Å, and opposed in all of the Ni1–Ni2 pairs at 4.19 Å. An element's sites are numbered as they come in the structure. The real crystal's pattern can be another.", "Spin–orbit coupling is added to the collinear state by second variation. In r²SCAN the spin moments within atomic spheres are Ni1 −0.79, Ni2 0.74, Se1 −0.04 μB.", "The crystal and its order are cubic, so to second order in the coupling no direction is favoured. The fourth-order constant that is left isn't calculated. In a metal it is usually some hundredths of a MJ/m³, but can be much more where an atom has a large orbital moment."]}, "run_times": {"this_property": ["r²SCAN single point with force-theorem magnetic anisotropy (14 atoms, 6×6×6 k-mesh, spin-polarised): 2.9 min on 16 vCPUs (Intel Xeon)."]}}